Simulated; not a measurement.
{"formula": "C10H16MgO14", "space_group": "P2/m", "property": "orbital make-up of the electronic states", "method": {"name": "r²SCAN+rVV10, with Löwdin's projections of the states", "program": "our DFT code", "known_error": "In our tests on 61 crystals, our DFT code and VASP agreed within 0.05 eV on a centre and 1 point on a share nine times in ten, but another choice of orbitals often changes a share by 10 to 60% of itself, and typically moves a centre by 0.1 eV, or by 0.3 for an early metal's d and 0.7 for a metal's p."}, "notes": ["Our DFT code projects the states on free atoms' orbitals, made orthogonal by Löwdin's method, and our own script averages over energy, so counts and shares are approximate.", "A shell's centre is the mean energy of the middle 80% of its filled states, over all its element's atoms, and its marks are the means around their 10% and 90% points. Its count includes its share of the bonds, so a formally empty shell has one too.", "What a shell has below the lowest energy that is counted, as in the 2s bands of N, O and F, is left out, so its count can be short.", "Energies are from the valence-band top, and states are counted down to −12 eV. A shell may have gaps between its marks, so its centre is a mean and needn't be a level. Weight in a distant band can pull a mark far out, and the centre too.", "The shares of the highest filled and the lowest empty state are means over any states that are degenerate with them. Those within 0.3 eV can differ, since a flatter band nearby can outweigh that state.", "The rest of the states lies in shells that aren't named, such as most elements' outer s, or in no orbital, as between the atoms. Most metals' empty p shells aren't projected on, so their neighbours' counts and shares take in part of that weight.", "The remaining notes are on the crystal's structure and ground state.", "In a crystal of molecules, the gap in r²SCAN+rVV10 was typically 35 to 45% narrower than by G₀W₀ in our tests."], "structure": {"cell": {"a": 6.197, "b": 9.935, "c": 6.403, "beta": 114.4}, "sites": [["Mg", "1a", 0, 0, 0], ["H", "2j", 0.5, 0.2552, 0], ["H", "2n", 0.1896, 0.5, 0.3775], ["H", "4o", 0.0696, 0.267, 0.1341], ["H", "4o", 0.2876, 0.078, 0.418], ["H", "4o", 0.2839, 0.0784, 0.7927], ["C", "2j", 0.5, 0.3638, 0], ["C", "4o", 0.2945, 0.3334, 0.5868], ["C", "4o", 0.3927, 0.4288, 0.7892], ["O", "2i", 0, 0.2089, 0], ["O", "2m", 0.2389, 0, 0.856], ["O", "2m", 0.2699, 0, 0.3196], ["O", "4o", 0.1922, 0.381, 0.3812], ["O", "4o", 0.3172, 0.211, 0.6208]], "relaxed_in": "r²SCAN+rVV10", "starting_structure": "a measured one from the Crystallography Open Database"}, "values": {"filled_shells": {"H 1s": {"electrons_per_atom": 0.4, "centre_eV": -6.52, "lower_mark_eV": -9.1, "upper_mark_eV": -3.3}, "C 2p": {"electrons_per_atom": 2.4, "centre_eV": -4.95, "lower_mark_eV": -9.7, "upper_mark_eV": -0.7}, "O 2p": {"electrons_per_atom": 4.9, "centre_eV": -3.26, "lower_mark_eV": -7.4, "upper_mark_eV": -0.5}}, "shares_within_0.3_eV_of_the_valence_band_top_percent": {"O 2p": 94, "C 2p": 4, "the rest": 1}, "shares_within_0.3_eV_of_the_conduction_band_bottom_percent": {"C 2p": 71, "O 2p": 26, "the rest": 2}, "shares_of_the_highest_filled_state_percent": {"O 2p": 97, "C 2p": 2, "the rest": 1}, "shares_of_the_lowest_empty_state_percent": {"C 2p": 72, "O 2p": 26, "the rest": 2}}, "ground_state": {"method": "r²SCAN+rVV10", "program": "our DFT code", "energy_above_hull_meV_per_atom": 81, "magnetic_order": "none"}, "run_times": {"this_property": ["Our DFT code, r²SCAN+rVV10 single point with density of states (41 atoms, 75 k-points, 600-point k-mesh for the density of states): 75 s on 16 vCPUs (AMD EPYC)."]}}